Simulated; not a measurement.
{"formula": "YZnSn", "space_group": "P6_3/mmc", "property": "Raman spectrum", "method": {"name": "harmonic modes at Γ, from force constants by perturbation theory in r²SCAN", "program": "The DFT code, with our own scripts for the modes and their symmetries", "known_error": "In our tests on 8 metals, half of 23 measured Raman lines were met within 2.1%, but three were 13 to 15% off."}, "notes": ["The lines' areas aren't calculated.", "The k-points can move a metal's low modes far: in our tests a denser mesh raised one by half in one metal, and made a large imaginary one real in another.", "The values leave out spin–orbit coupling."], "caution": "Some of these results are doubtful; see the notes after them.", "structure": {"cell": {"a": 4.454, "c": 16.166}, "sites": [["Y", "2a", 0, 0, 0], ["Y", "2b", 0, 0, 0.25], ["Zn", "4f", "1/3", "2/3", 0.1611], ["Sn", "4f", "1/3", "2/3", 0.6145]], "relaxed_in": "r²SCAN", "starting_structure": "a calculated one from the Materials Project"}, "values": {"lines_allowed_by_symmetry": 7, "strongest_line_cm-1": null, "strongest_line_percent_of_area": null, "strongest_line_efficiency_1e-9_per_cm_per_sr": null, "total_efficiency_1e-9_per_cm_per_sr": null, "lines": [{"frequency_cm-1": 53, "symmetry": "E2g", "kinetic_energy_and_motion": "Sn 42%, Zn 34%, Y 24%"}, {"frequency_cm-1": 98, "symmetry": "E1g", "kinetic_energy_and_motion": "Sn 69%, Zn 31%"}, {"frequency_cm-1": 111, "symmetry": "A1g", "kinetic_energy_and_motion": "Zn 63%, Sn 37%"}, {"frequency_cm-1": 124, "symmetry": "A1g", "kinetic_energy_and_motion": "Sn 63%, Zn 37%"}, {"frequency_cm-1": 156, "symmetry": "E2g", "kinetic_energy_and_motion": "Y 57%, Sn 42%"}, {"frequency_cm-1": 197, "symmetry": "E1g", "kinetic_energy_and_motion": "Zn 69%, Sn 31%"}, {"frequency_cm-1": 206, "symmetry": "E2g", "kinetic_energy_and_motion": "Zn 66%, Y 18%, Sn 16%"}], "optical_modes_by_where_symmetry_allows_them": {"Raman": "2A1g + 2E1g + 3E2g", "infrared": "3A2u + 3E1u", "neither Raman nor infrared": "3B1g + 3B2u + 3E2u"}}, "ground_state": {"method": "r²SCAN", "program": "dft", "energy_above_hull_meV_per_atom": 0, "magnetic_order": "none"}, "notes_on_the_results": {"notes": ["In r²SCAN the crystal has no gap, so any laser would be in resonance.", "A separate calculation of its harmonic spectrum, by frozen waves, found no imaginary mode at its own wavevectors."]}, "run_times": {"this_property": ["r²SCAN DFPT Γ-point phonons with their ground state (12 atoms, 363 k-points): 7.9 min on 16 vCPUs (AMD EPYC)."]}}